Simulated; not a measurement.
{"material": "MgAg on CdZnTe₂(001)", "family": "metallic compounds on III–V and II–VI semiconductors", "design": {"semiconductor": "CdZnTe2", "face": "(001)", "contact": "MgAg"}, "name": "MgAg on CdZnTe₂(001)", "semiconductor": "CdZnTe2", "semiconductor_face": "(001)", "contact": "MgAg", "contact_structure": "relaxed from COD 1509456", "contact_space_group": "Pm-3m", "spin": "none, so any magnetic order is left out", "terminating_element": null, "segregated_element": null, "method": "Periodic cells of alternating semiconductor and contact, each with two interfaces and its own orientation of the contact, which takes the strain. The learned potential PET-MAD chose each cell's endings and arrangement. Our DFT code then relaxed all but the semiconductor's middle in r²SCAN (PAW, 480 eV). A barrier joins r²SCAN's Fermi level to the bulk's HSE06 band edges through the electrostatic potential in that middle, with spin–orbit coupling in the valence edge. It and the interface energy are means of the cell's two interfaces. The interface energy is against the bulk semiconductor and the strained contact, whose strain energy is the learned potential's, at the chemical potentials given, which are in the middle of any range that is left free, and against the pure element for any added atoms. That with no reservoir has each cell at the potentials that favour it least, of those that the two crystals allow with the difference between the two mixed elements held as given. A relaxation has settled once its forces are under 0.12 eV/Å and the next step promises under 0.03 eV, or once they are under 0.35 eV/Å and two steps have gained under 0.03 eV.", "check_against_measurements": {"summary": "This method failed its comparison with measurements on such contacts. Against 47 published barriers of cleanly laid contacts on III–V crystals, nearly all pure metals and two on an antimony-covered face, it was 0.30 eV off (root mean square), and 0.19 eV too low on average. The difference between two contacts on one crystal was 0.22 eV off, which is worse than the 0.17 eV of predicting none, though the difference between two semiconductors under one metal did beat that. These compounds, the ordered alloys and interface energies are unchecked. So these values are this method's, and aren't known to be a real contact's.", "properties": {}}, "notes": ["every interface is clean and at 0 K; the search lets the outer 3 to 4 Å of each crystal mix, which for a reactive metal can take up most or all of the contact, as that may be only 11 Å thick", "the search is short and can miss the lowest arrangement, and the barriers have no image lowering or band bending", "the k-mesh is shifted to leave out the zone's centre, so states at a band's very edge aren't sampled; a negative barrier means that the Fermi level lies in the band, and its size is rough", "VASP supplied the band edges' small steps from the k-mesh to the true extrema, and the spin–orbit shift", "the two mixed elements' chemical potentials differ as the energies of formation of CdTe and ZnTe do, or as nearly as the contact allows", "CdZnTe₂ is an ordered crystal, which stands for the alloy with equal parts", "a parent compound's calculated gap is 0.2 to 0.4 eV too narrow, so this crystal's is probably narrower than the real alloy's", "the comparison with measurements above has no II–VI crystal; in a separate one, electron barriers on ZnS, ZnTe and CdTe were nearly 0.4 eV too low"], "caution": "Some of these results are doubtful; see the notes after them.", "electron_barrier_eV": 0.29, "hole_barrier_eV": 1.19, "hse06_band_gap_eV": 1.48, "interface_energy_J_per_m2": 0.11, "interface_energy_with_no_reservoir_J_per_m2": 0.57, "values_are": "means over the cells", "cells_without_a_result": 0, "barrier_standard_error_eV": 0.2, "barrier_standard_error_is": "from these cells' scatter", "chemical_potentials_against_the_elements_eV": {"Cd": -0.56, "Zn": -0.56, "Te": -0.56, "Mg": -0.21, "Ag": -0.21}, "cells": [{"contact_face": "(100)", "contact_strains_percent": [0.8, 0.8], "area_angstrom2": 99.8, "formula": "Ag36Cd20Mg45Te47Zn20", "electron_barrier_eV": 0.49, "hole_barrier_eV": 0.99, "interface_energy_J_per_m2": 0.15, "rough_electron_barriers_at_the_semiconductors_upper_and_lower_faces_from_the_field_in_its_middle_eV": [0.32, 0.66], "k_mesh": [4, 4, 1], "largest_force_eV_per_angstrom": 0.038, "relaxation_settled": true, "thickest_mixed_layer_angstrom": 0.0, "contact_atoms": 81, "contact_atoms_over_3.6_angstrom_from_the_semiconductors": 57, "structure_from_the_learned_potential": {"lattice_angstrom": [[4.468, 8.936, 0.0], [-8.936, 4.468, 0.0], [-5.156, -3.039, 43.302]], "species": ["Mg", "Mg", "Mg", "Mg", "Mg", "Mg", "Mg", "Mg", "Mg", "Ag", "Ag", "Ag", "Ag", "Ag", "Ag", "Ag", "Ag", "Ag", "Mg", "Mg", "Mg", "Mg", "Mg", "Mg", "Mg", "Mg", "Mg", "Te", "Te", "Te", "Te", "Te", "Te", "Cd", "Cd", "Cd", "Cd", "Cd", "Te", "Te", "Te", "Te", "Te", "Zn", "Zn", "Zn", "Zn", "Zn", "Te", "Te", "Te", "Te", "Te", "Cd", "Cd", "Cd", "Cd", "Cd", "Te", "Te", "Te", "Te", "Te", "Zn", "Zn", "Zn", "Zn", "Zn", "Te", "Te", "Te", "Te", "Te", "Cd", "Cd", "Cd", "Cd", "Cd", "Te", "Te", "Te", "Te", "Te", "Zn", "Zn", "Zn", "Zn", "Zn", "Te", "Te", "Te", "Te", "Te", "Cd", "Cd", "Cd", "Cd", "Cd", "Te", "Te", "Te", "Te", "Te", "Zn", "Zn", "Zn", "Zn", "Zn", "Te", "Te", "Te", "Te", "Te", "Te", "Mg", "Mg", "Mg", "Mg", "Mg", "Mg", "Mg", "Mg", "Mg", "Ag", "Ag", "Ag", "Ag", "Ag", "Ag", "Ag", "Ag", "Ag", "Mg", "Mg", "Mg", "Mg", "Mg", "Mg", "Mg", "Mg", "Mg", "Ag", "Ag", "Ag", "Ag", "Ag", "Ag", "Ag", "Ag", "Ag", "Mg", "Mg", "Mg", "Mg", "Mg", "Mg", "Mg", "Mg", "Mg", "Ag", "Ag", "Ag", "Ag", "Ag", "Ag", "Ag", "Ag", "Ag"], "cartesian_positions_angstrom": [[-3.73, 3.012, -18.439], [-0.762, 8.901, -18.431], [-0.76, 1.464, -18.433], [-2.22, 5.983, -18.437], [2.209, 7.439, -18.441], [-3.734, 10.433, -18.432], [-6.71, 4.479, -18.437], [0.742, 4.528, -18.425], [-5.226, 7.453, -18.425], [-7.5, 6.81, -16.846], [-1.466, 11.089, -16.846], [-5.942, 9.635, -16.822], [-3.013, 8.262, -16.825], [-4.448, 5.256, -16.833], [-4.497, 12.612, -16.83], [1.412, 9.732, -16.83], [-1.444, 3.688, -16.834], [-0.008, 6.72, -16.74], [-6.712, 4.475, -15.361], [-2.236, 5.938, -15.246], [2.216, 7.482, -15.24], [-0.877, 1.343, -15.081], [-5.239, 7.433, -15.018], [-3.61, 3.134, -15.072], [-3.719, 10.451, -15.008], [0.566, 4.437, -14.889], [-0.592, 8.98, -14.88], [-7.503, 6.384, -13.541], [-1.458, 11.491, -13.535], [-2.858, 7.962, -13.45], [-6.111, 9.906, -13.452], [1.784, 9.157, -12.934], [-1.809, 4.248, -12.937], [2.279, 7.008, -11.068], [-2.274, 6.402, -11.067], [-2.226, 2.236, -10.942], [-6.751, 5.823, -10.799], [-2.177, 12.054, -10.779], [0.0, 6.702, -9.397], [-4.472, 6.689, -9.332], [-4.466, 11.182, -9.332], [-0.008, 2.244, -9.247], [-4.45, 2.224, -9.248], [-4.446, 4.478, -7.816], [-4.466, 8.934, -7.852], [-0.019, -0.01, -7.816], [0.005, 4.505, -7.834], [-0.003, 8.899, -7.833], [-6.702, 4.468, -6.376], [2.234, 4.468, -6.376], [2.234, 8.936, -6.376], [-2.234, 4.468, -6.376], [-2.234, 8.936, -6.376], [-2.234, 11.169, -4.653], [-6.702, 6.702, -4.653], [2.234, 6.702, -4.653], [-2.234, 2.234, -4.653], [-2.234, 6.702, -4.653], [0.0, 11.169, -2.929], [-4.468, 6.702, -2.929], [-4.468, 11.169, -2.929], [0.0, 2.234, -2.929], [0.0, 6.702, -2.929], [-4.468, 4.468, -1.464], [-4.468, 8.936, -1.464], [0.0, 0.0, -1.464], [0.0, 4.468, -1.464], [0.0, 8.936, -1.464], [-6.702, 4.468, 0.0], [2.234, 4.468, 0.0], [2.234, 8.936, 0.0], [-2.234, 4.468, 0.0], [-2.234, 8.936, 0.0], [-2.234, 11.169, 1.724], [-6.702, 6.702, 1.724], [2.234, 6.702, 1.724], [-2.234, 2.234, 1.724], [-2.234, 6.702, 1.724], [0.0, 11.169, 3.447], [-4.468, 6.702, 3.447], [-4.468, 11.169, 3.447], [0.0, 2.234, 3.447], [0.0, 6.702, 3.447], [-4.468, 4.468, 4.912], [-4.468, 8.936, 4.912], [0.0, 0.0, 4.912], [0.0, 4.468, 4.912], [0.0, 8.936, 4.912], [-6.702, 4.468, 6.376], [2.234, 4.468, 6.376], [2.234, 8.936, 6.376], [-2.234, 4.468, 6.376], [-2.234, 8.936, 6.376], [-2.234, 11.202, 8.115], [-6.681, 6.67, 8.114], [2.309, 6.716, 8.064], [-2.227, 2.234, 8.047], [-2.288, 6.689, 8.064], [0.008, 6.696, 9.706], [-0.033, 2.203, 9.834], [-4.418, 2.244, 9.838], [-4.476, 11.222, 9.909], [-4.442, 6.618, 9.911], [0.34, 4.482, 11.153], [-0.305, 8.902, 11.166], [-4.456, 8.918, 11.246], [3.847, 8.967, 11.316], [-3.807, 4.413, 11.325], [1.641, 8.479, 12.87], [-1.595, 4.905, 12.873], [-6.532, 8.658, 12.899], [-2.392, 9.181, 12.91], [-8.297, 5.224, 13.599], [-5.023, 3.623, 13.613], [-1.543, 7.252, 14.882], [1.62, 6.09, 14.89], [-2.957, 11.731, 14.972], [-0.098, 3.12, 14.98], [0.216, 10.214, 14.999], [-5.898, 6.011, 15.023], [-4.442, 8.878, 15.041], [3.016, 8.91, 15.316], [-2.924, 4.402, 15.321], [-5.134, 11.036, 16.661], [-3.697, 6.743, 16.675], [-0.586, 5.253, 16.731], [0.661, 8.061, 16.732], [-2.167, 9.61, 16.743], [-6.673, 8.172, 16.748], [-5.242, 3.632, 16.83], [-2.171, 2.194, 16.84], [-8.092, 5.2, 16.838], [-5.879, 5.931, 18.361], [-2.969, 11.834, 18.365], [0.048, 10.344, 18.364], [0.054, 2.972, 18.369], [3.011, 8.835, 18.375], [-2.928, 4.466, 18.382], [1.587, 5.92, 18.39], [-4.418, 8.892, 18.396], [-1.498, 7.389, 18.394], [-0.672, 5.188, 20.005], [-6.657, 8.137, 20.014], [-3.7, 6.664, 19.993], [-2.184, 2.185, 19.946], [-8.136, 5.173, 19.994], [-5.186, 3.661, 20.003], [0.754, 8.122, 19.986], [-5.154, 11.112, 20.002], [-2.175, 9.638, 20.029], [0.038, 2.937, 21.607], [-5.91, 5.894, 21.617], [-2.927, 4.419, 21.607], [3.015, 8.877, 21.596], [-2.935, 11.865, 21.631], [0.059, 10.382, 21.611], [1.544, 5.913, 21.643], [-4.416, 8.895, 21.642], [-1.457, 7.383, 21.639], [-0.7, 5.145, 23.27], [-6.656, 8.117, 23.227], [-3.702, 6.65, 23.252], [-2.176, 2.165, 23.203], [-8.166, 5.178, 23.219], [-5.162, 3.674, 23.251], [0.779, 8.17, 23.233], [-5.163, 11.141, 23.271], [-2.159, 9.626, 23.259]]}, "structure_relaxed_in_r2scan": {"lattice_angstrom": [[4.468, 8.936, 0.0], [-8.936, 4.468, 0.0], [-5.174, -3.03, 43.319]], "species": ["Mg", "Mg", "Mg", "Mg", "Mg", "Mg", "Mg", "Mg", "Mg", "Ag", "Ag", "Ag", "Ag", "Ag", "Ag", "Ag", "Ag", "Ag", "Mg", "Mg", "Mg", "Mg", "Mg", "Mg", "Mg", "Mg", "Mg", "Te", "Te", "Te", "Te", "Te", "Te", "Cd", "Cd", "Cd", "Cd", "Cd", "Te", "Te", "Te", "Te", "Te", "Zn", "Zn", "Zn", "Zn", "Zn", "Te", "Te", "Te", "Te", "Te", "Cd", "Cd", "Cd", "Cd", "Cd", "Te", "Te", "Te", "Te", "Te", "Zn", "Zn", "Zn", "Zn", "Zn", "Te", "Te", "Te", "Te", "Te", "Cd", "Cd", "Cd", "Cd", "Cd", "Te", "Te", "Te", "Te", "Te", "Zn", "Zn", "Zn", "Zn", "Zn", "Te", "Te", "Te", "Te", "Te", "Cd", "Cd", "Cd", "Cd", "Cd", "Te", "Te", "Te", "Te", "Te", "Zn", "Zn", "Zn", "Zn", "Zn", "Te", "Te", "Te", "Te", "Te", "Te", "Mg", "Mg", "Mg", "Mg", "Mg", "Mg", "Mg", "Mg", "Mg", "Ag", "Ag", "Ag", "Ag", "Ag", "Ag", "Ag", "Ag", "Ag", "Mg", "Mg", "Mg", "Mg", "Mg", "Mg", "Mg", "Mg", "Mg", "Ag", "Ag", "Ag", "Ag", "Ag", "Ag", "Ag", "Ag", "Ag", "Mg", "Mg", "Mg", "Mg", "Mg", "Mg", "Mg", "Mg", "Mg", "Ag", "Ag", "Ag", "Ag", "Ag", "Ag", "Ag", "Ag", "Ag"], "cartesian_positions_angstrom": [[-3.729, 3.031, -18.427], [-0.741, 8.883, -18.415], [-0.752, 1.452, -18.424], [-2.22, 5.968, -18.422], [2.204, 7.44, -18.435], [-3.733, 10.459, -18.432], [-6.706, 4.477, -18.439], [0.744, 4.541, -18.412], [-5.226, 7.436, -18.443], [-7.5, 6.826, -16.863], [-1.451, 11.063, -16.871], [-5.914, 9.604, -16.853], [-3.026, 8.276, -16.866], [-4.458, 5.272, -16.839], [-4.502, 12.624, -16.839], [1.417, 9.772, -16.817], [-1.43, 3.65, -16.825], [-0.02, 6.714, -16.731], [-6.699, 4.481, -15.362], [-2.266, 5.97, -15.231], [2.226, 7.467, -15.243], [-0.871, 1.306, -15.06], [-5.211, 7.4, -15.008], [-3.635, 3.184, -15.074], [-3.731, 10.468, -15.02], [0.557, 4.456, -14.872], [-0.593, 8.958, -14.868], [-7.514, 6.402, -13.559], [-1.457, 11.478, -13.561], [-2.859, 8.002, -13.415], [-6.102, 9.891, -13.461], [1.764, 9.131, -12.913], [-1.792, 4.27, -12.93], [2.271, 6.996, -11.066], [-2.272, 6.413, -11.064], [-2.236, 2.235, -10.958], [-6.748, 5.806, -10.81], [-2.185, 12.06, -10.807], [0.0, 6.698, -9.388], [-4.468, 6.704, -9.332], [-4.468, 11.161, -9.34], [-0.015, 2.252, -9.256], [-4.455, 2.216, -9.252], [-4.45, 4.481, -7.839], [-4.467, 8.932, -7.859], [-0.018, -0.016, -7.843], [0.001, 4.498, -7.841], [-0.001, 8.9, -7.842], [-6.702, 4.468, -6.376], [2.234, 4.468, -6.376], [2.234, 8.936, -6.376], [-2.234, 4.468, -6.376], [-2.234, 8.936, -6.376], [-2.234, 11.169, -4.653], [-6.702, 6.702, -4.653], [2.234, 6.702, -4.653], [-2.234, 2.234, -4.653], [-2.234, 6.702, -4.653], [0.0, 11.169, -2.929], [-4.468, 6.702, -2.929], [-4.468, 11.169, -2.929], [0.0, 2.234, -2.929], [0.0, 6.702, -2.929], [-4.468, 4.468, -1.464], [-4.468, 8.936, -1.464], [0.0, 0.0, -1.464], [0.0, 4.468, -1.464], [0.0, 8.936, -1.464], [-6.702, 4.468, 0.0], [2.234, 4.468, 0.0], [2.234, 8.936, 0.0], [-2.234, 4.468, 0.0], [-2.234, 8.936, 0.0], [-2.234, 11.169, 1.724], [-6.702, 6.702, 1.724], [2.234, 6.702, 1.724], [-2.234, 2.234, 1.724], [-2.234, 6.702, 1.724], [0.0, 11.169, 3.447], [-4.468, 6.702, 3.447], [-4.468, 11.169, 3.447], [0.0, 2.234, 3.447], [0.0, 6.702, 3.447], [-4.468, 4.468, 4.912], [-4.468, 8.936, 4.912], [0.0, 0.0, 4.912], [0.0, 4.468, 4.912], [0.0, 8.936, 4.912], [-6.702, 4.468, 6.376], [2.234, 4.468, 6.376], [2.234, 8.936, 6.376], [-2.234, 4.468, 6.376], [-2.234, 8.936, 6.376], [-2.224, 11.196, 8.126], [-6.688, 6.674, 8.127], [2.307, 6.714, 8.084], [-2.23, 2.234, 8.069], [-2.286, 6.688, 8.083], [0.01, 6.694, 9.708], [-0.033, 2.206, 9.832], [-4.419, 2.252, 9.845], [-4.459, 11.221, 9.895], [-4.448, 6.623, 9.9], [0.333, 4.48, 11.184], [-0.288, 8.906, 11.19], [-4.446, 8.922, 11.264], [3.873, 8.962, 11.324], [-3.819, 4.425, 11.346], [1.7, 8.471, 12.841], [-1.628, 4.906, 12.866], [-6.522, 8.651, 12.867], [-2.37, 9.179, 12.885], [-8.255, 5.263, 13.581], [-5.029, 3.582, 13.634], [-1.564, 7.244, 14.872], [1.645, 6.094, 14.866], [-2.998, 11.747, 14.975], [-0.135, 3.085, 15.002], [0.262, 10.217, 15.007], [-5.861, 6.019, 15.006], [-4.438, 8.889, 15.038], [3.055, 8.911, 15.299], [-2.944, 4.413, 15.329], [-5.142, 11.039, 16.653], [-3.7, 6.752, 16.664], [-0.531, 5.269, 16.706], [0.622, 8.047, 16.711], [-2.137, 9.63, 16.748], [-6.705, 8.159, 16.749], [-5.288, 3.617, 16.853], [-2.166, 2.187, 16.83], [-8.052, 5.214, 16.861], [-5.857, 5.94, 18.356], [-3.0, 11.839, 18.368], [0.062, 10.349, 18.349], [0.04, 2.974, 18.355], [3.01, 8.832, 18.358], [-2.929, 4.468, 18.376], [1.604, 5.93, 18.376], [-4.421, 8.894, 18.377], [-1.518, 7.386, 18.37], [-0.672, 5.194, 19.985], [-6.662, 8.128, 20.01], [-3.704, 6.674, 19.982], [-2.179, 2.184, 19.95], [-8.138, 5.193, 20.009], [-5.202, 3.658, 20.011], [0.74, 8.134, 19.956], [-5.156, 11.108, 20.015], [-2.17, 9.643, 20.026], [0.029, 2.957, 21.61], [-5.898, 5.902, 21.63], [-2.939, 4.429, 21.612], [3.002, 8.879, 21.591], [-2.942, 11.866, 21.643], [0.054, 10.386, 21.619], [1.534, 5.916, 21.646], [-4.418, 8.891, 21.644], [-1.47, 7.389, 21.634], [-0.714, 5.159, 23.284], [-6.658, 8.114, 23.249], [-3.702, 6.665, 23.296], [-2.176, 2.171, 23.2], [-8.171, 5.19, 23.227], [-5.185, 3.675, 23.277], [0.763, 8.176, 23.249], [-5.173, 11.144, 23.286], [-2.165, 9.626, 23.286]]}}, {"contact_face": "(100)", "contact_strains_percent": [-4.3, -4.3], "area_angstrom2": 39.9, "formula": "Ag16Cd8Mg20Te18Zn8", "electron_barrier_eV": -0.11, "hole_barrier_eV": 1.59, "interface_energy_J_per_m2": 0.07, "k_mesh": [4, 4, 1], "largest_force_eV_per_angstrom": 0.027, "relaxation_settled": true, "thickest_mixed_layer_angstrom": 0.0, "contact_atoms": 36, "contact_atoms_over_3.6_angstrom_from_the_semiconductors": 28, "structure_from_the_learned_potential": {"lattice_angstrom": [[4.468, 4.468, 0.0], [-4.468, 4.468, 0.0], [0.014, 0.003, 43.944]], "species": ["Ag", "Ag", "Ag", "Ag", "Mg", "Mg", "Mg", "Mg", "Te", "Te", "Cd", "Cd", "Te", "Te", "Zn", "Zn", "Te", "Te", "Cd", "Cd", "Te", "Te", "Zn", "Zn", "Te", "Te", "Cd", "Cd", "Te", "Te", "Zn", "Zn", "Te", "Te", "Cd", "Cd", "Te", "Te", "Zn", "Zn", "Te", "Te", "Mg", "Mg", "Mg", "Mg", "Ag", "Ag", "Ag", "Ag", "Mg", "Mg", "Mg", "Mg", "Ag", "Ag", "Ag", "Ag", "Mg", "Mg", "Mg", "Mg", "Ag", "Ag", "Ag", "Ag", "Mg", "Mg", "Mg", "Mg"], "cartesian_positions_angstrom": [[-2.238, 4.476, -16.74], [2.229, 4.472, -16.74], [-0.003, 6.708, -16.535], [0.002, 2.241, -16.533], [2.231, 6.708, -14.961], [2.232, 2.24, -14.953], [4.466, 4.474, -14.828], [-0.002, 4.473, -14.828], [2.224, 4.472, -12.846], [-2.244, 4.471, -12.846], [-2.23, 6.706, -10.997], [2.238, 6.706, -10.996], [0.002, 6.706, -9.312], [0.002, 2.238, -9.312], [0.002, 0.005, -7.812], [0.002, 4.473, -7.812], [2.234, 4.468, -6.376], [-2.234, 4.468, -6.376], [2.234, 2.234, -4.653], [2.234, 6.702, -4.653], [0.0, 6.702, -2.929], [0.0, 2.234, -2.929], [0.0, 0.0, -1.464], [0.0, 4.468, -1.464], [2.234, 4.468, 0.0], [-2.234, 4.468, 0.0], [2.234, 2.234, 1.724], [2.234, 6.702, 1.724], [0.0, 6.702, 3.447], [0.0, 2.234, 3.447], [0.0, 0.0, 4.912], [0.0, 4.468, 4.912], [2.234, 4.468, 6.376], [-2.234, 4.468, 6.376], [2.236, 2.235, 8.062], [2.236, 6.702, 8.062], [0.001, 2.226, 9.832], [0.001, 6.694, 9.832], [0.002, 4.46, 11.239], [0.003, 8.928, 11.24], [-2.234, 4.462, 12.839], [2.233, 4.464, 12.839], [2.245, 2.238, 14.828], [-2.224, 2.238, 14.832], [0.011, 0.006, 14.975], [0.01, 4.473, 14.988], [0.01, 6.712, 16.544], [0.013, 2.236, 16.545], [2.246, 4.476, 16.757], [-2.228, 4.478, 16.757], [2.246, 2.242, 18.453], [0.011, 4.475, 18.456], [0.011, 0.007, 18.458], [-2.222, 2.242, 18.452], [2.244, 4.476, 20.213], [0.011, 6.71, 20.21], [0.011, 2.242, 20.21], [-2.223, 4.476, 20.213], [2.246, 2.242, 21.981], [0.012, 4.476, 21.98], [0.012, 0.008, 21.98], [-2.222, 2.242, 21.981], [2.245, 4.476, 23.745], [0.012, 6.71, 23.749], [0.011, 2.242, 23.749], [-2.223, 4.476, 23.745], [2.247, 2.242, 25.503], [0.012, 4.475, 25.507], [0.012, 0.008, 25.507], [-2.221, 2.242, 25.504]]}, "structure_relaxed_in_r2scan": {"lattice_angstrom": [[4.468, 4.468, 0.0], [-4.468, 4.468, 0.0], [0.015, 0.001, 43.948]], "species": ["Ag", "Ag", "Ag", "Ag", "Mg", "Mg", "Mg", "Mg", "Te", "Te", "Cd", "Cd", "Te", "Te", "Zn", "Zn", "Te", "Te", "Cd", "Cd", "Te", "Te", "Zn", "Zn", "Te", "Te", "Cd", "Cd", "Te", "Te", "Zn", "Zn", "Te", "Te", "Cd", "Cd", "Te", "Te", "Zn", "Zn", "Te", "Te", "Mg", "Mg", "Mg", "Mg", "Ag", "Ag", "Ag", "Ag", "Mg", "Mg", "Mg", "Mg", "Ag", "Ag", "Ag", "Ag", "Mg", "Mg", "Mg", "Mg", "Ag", "Ag", "Ag", "Ag", "Mg", "Mg", "Mg", "Mg"], "cartesian_positions_angstrom": [[-2.238, 4.473, -16.789], [2.229, 4.47, -16.789], [-0.004, 6.705, -16.501], [-0.001, 2.238, -16.5], [2.231, 6.705, -14.956], [2.231, 2.238, -14.952], [4.464, 4.472, -14.809], [-0.004, 4.472, -14.809], [2.229, 4.471, -12.838], [-2.239, 4.47, -12.838], [-2.232, 6.705, -11.018], [2.236, 6.705, -11.018], [0.001, 6.703, -9.295], [0.002, 2.236, -9.295], [0.0, 0.002, -7.833], [0.0, 4.47, -7.833], [2.234, 4.468, -6.376], [-2.234, 4.468, -6.376], [2.234, 2.234, -4.653], [2.234, 6.702, -4.653], [0.0, 6.702, -2.929], [0.0, 2.234, -2.929], [0.0, 0.0, -1.464], [0.0, 4.468, -1.464], [2.234, 4.468, 0.0], [-2.234, 4.468, 0.0], [2.234, 2.234, 1.724], [2.234, 6.702, 1.724], [0.0, 6.702, 3.447], [0.0, 2.234, 3.447], [0.0, 0.0, 4.912], [0.0, 4.468, 4.912], [2.234, 4.468, 6.376], [-2.234, 4.468, 6.376], [2.237, 2.234, 8.101], [2.237, 6.702, 8.101], [0.004, 2.231, 9.827], [0.004, 6.699, 9.827], [0.006, 4.465, 11.271], [0.006, 8.932, 11.272], [-2.226, 4.467, 12.826], [2.24, 4.468, 12.826], [2.244, 2.236, 14.803], [-2.224, 2.236, 14.806], [0.01, 0.003, 14.968], [0.01, 4.47, 14.975], [0.01, 6.707, 16.51], [0.012, 2.235, 16.51], [2.246, 4.471, 16.798], [-2.226, 4.473, 16.798], [2.245, 2.238, 18.443], [0.011, 4.472, 18.443], [0.011, 0.004, 18.447], [-2.222, 2.238, 18.441], [2.245, 4.472, 20.198], [0.012, 6.705, 20.175], [0.011, 2.239, 20.175], [-2.222, 4.472, 20.198], [2.246, 2.238, 21.975], [0.012, 4.472, 21.98], [0.012, 0.004, 21.979], [-2.222, 2.238, 21.975], [2.246, 4.473, 23.76], [0.012, 6.706, 23.778], [0.011, 2.238, 23.778], [-2.222, 4.472, 23.76], [2.246, 2.239, 25.512], [0.012, 4.472, 25.513], [0.012, 0.005, 25.514], [-2.222, 2.239, 25.515]]}}, {"contact_face": "(110)", "contact_strains_percent": [1.5, -4.3], "area_angstrom2": 59.9, "formula": "Ag18Cd12Mg23Te29Zn12", "electron_barrier_eV": 0.47, "hole_barrier_eV": 1.0, "interface_energy_J_per_m2": 0.11, "rough_electron_barriers_at_the_semiconductors_upper_and_lower_faces_from_the_field_in_its_middle_eV": [0.39, 0.55], "k_mesh": [4, 4, 1], "largest_force_eV_per_angstrom": 0.035, "relaxation_settled": true, "thickest_mixed_layer_angstrom": 0.8, "contact_atoms": 41, "contact_atoms_over_3.6_angstrom_from_the_semiconductors": 25, "structure_from_the_learned_potential": {"lattice_angstrom": [[4.468, 4.468, 0.0], [-8.936, 4.468, 0.0], [-3.868, -0.471, 41.73]], "species": ["Mg", "Ag", "Mg", "Ag", "Mg", "Mg", "Ag", "Ag", "Te", "Ag", "Mg", "Mg", "Mg", "Te", "Te", "Te", "Cd", "Cd", "Cd", "Te", "Te", "Te", "Zn", "Zn", "Zn", "Te", "Te", "Te", "Cd", "Cd", "Cd", "Te", "Te", "Te", "Zn", "Zn", "Zn", "Te", "Te", "Te", "Cd", "Cd", "Cd", "Te", "Te", "Te", "Zn", "Zn", "Zn", "Te", "Te", "Te", "Cd", "Cd", "Cd", "Te", "Te", "Te", "Zn", "Zn", "Zn", "Te", "Te", "Te", "Mg", "Mg", "Mg", "Mg", "Te", "Ag", "Ag", "Ag", "Ag", "Mg", "Mg", "Mg", "Mg", "Ag", "Mg", "Ag", "Mg", "Ag", "Mg", "Ag", "Mg", "Ag", "Mg", "Ag", "Mg", "Ag", "Mg", "Ag", "Mg", "Ag"], "cartesian_positions_angstrom": [[-4.308, 8.512, -17.32], [-3.767, 5.634, -17.395], [-3.223, 2.882, -17.307], [-5.959, 3.431, -17.361], [-1.004, 5.128, -17.253], [-6.633, 6.214, -17.119], [1.718, 4.588, -17.015], [-0.363, 2.312, -16.687], [-4.795, 6.867, -15.09], [-2.476, 1.981, -14.859], [-4.537, 4.076, -14.664], [0.171, 4.064, -14.498], [0.02, 0.596, -14.304], [-2.208, 4.393, -12.947], [-6.654, 4.422, -12.782], [2.214, 4.541, -12.603], [-2.278, 6.629, -11.104], [-6.629, 6.613, -11.003], [-2.267, 2.371, -10.939], [0.027, 2.244, -9.315], [-0.063, 6.705, -9.309], [-4.434, 6.689, -9.285], [-4.475, 4.456, -7.822], [0.002, 0.015, -7.833], [0.008, 4.471, -7.834], [-6.702, 4.468, -6.376], [2.234, 4.468, -6.376], [-2.234, 4.468, -6.376], [-2.234, 6.702, -4.653], [-6.702, 6.702, -4.653], [-2.234, 2.234, -4.653], [-4.468, 2.234, -2.929], [-4.468, 6.702, -2.929], [0.0, 2.234, -2.929], [-4.468, 4.468, -1.464], [0.0, 0.0, -1.464], [0.0, 4.468, -1.464], [-6.702, 4.468, 0.0], [2.234, 4.468, 0.0], [-2.234, 4.468, 0.0], [-2.234, 6.702, 1.724], [-6.702, 6.702, 1.724], [-2.234, 2.234, 1.724], [-4.468, 2.234, 3.447], [-4.468, 6.702, 3.447], [0.0, 2.234, 3.447], [-4.468, 4.468, 4.912], [0.0, 0.0, 4.912], [0.0, 4.468, 4.912], [-6.702, 4.468, 6.376], [2.234, 4.468, 6.376], [-2.234, 4.468, 6.376], [-2.224, 6.701, 8.071], [-6.719, 6.704, 8.094], [-2.209, 2.234, 8.089], [-4.454, 6.638, 9.802], [0.001, 6.69, 9.81], [-0.002, 2.278, 9.865], [-4.456, 8.896, 11.162], [-4.372, 4.407, 11.278], [-0.0, 4.541, 11.356], [2.327, 4.489, 12.719], [-6.715, 4.416, 12.724], [-2.27, 4.521, 12.908], [-1.572, 2.189, 14.463], [-2.659, 6.811, 14.706], [-4.967, 4.822, 15.004], [1.31, 3.582, 15.128], [0.116, 6.402, 15.24], [-7.833, 5.31, 15.145], [-0.353, 2.333, 17.084], [-3.697, 5.78, 17.254], [-6.051, 3.509, 17.302], [-4.349, 8.474, 17.327], [-0.938, 5.073, 17.564], [-3.09, 2.992, 17.58], [-6.501, 6.277, 17.429], [1.901, 4.619, 17.61], [-1.433, 1.306, 19.781], [-5.36, 7.388, 19.728], [-4.832, 4.597, 19.678], [0.248, 6.24, 19.901], [0.733, 3.458, 19.796], [-7.628, 5.151, 19.723], [-2.574, 6.832, 19.709], [-2.072, 4.081, 20.019], [-3.196, 2.933, 22.369], [1.892, 4.636, 22.133], [-6.526, 6.304, 22.062], [-5.964, 3.522, 22.077], [-0.923, 5.202, 22.34], [-0.417, 2.388, 22.185], [-4.278, 8.527, 22.054], [-3.726, 5.718, 22.053]]}, "structure_relaxed_in_r2scan": {"lattice_angstrom": [[4.468, 4.468, 0.0], [-8.936, 4.468, 0.0], [-3.912, -0.428, 41.783]], "species": ["Mg", "Ag", "Mg", "Ag", "Mg", "Mg", "Ag", "Ag", "Te", "Ag", "Mg", "Mg", "Mg", "Te", "Te", "Te", "Cd", "Cd", "Cd", "Te", "Te", "Te", "Zn", "Zn", "Zn", "Te", "Te", "Te", "Cd", "Cd", "Cd", "Te", "Te", "Te", "Zn", "Zn", "Zn", "Te", "Te", "Te", "Cd", "Cd", "Cd", "Te", "Te", "Te", "Zn", "Zn", "Zn", "Te", "Te", "Te", "Cd", "Cd", "Cd", "Te", "Te", "Te", "Zn", "Zn", "Zn", "Te", "Te", "Te", "Mg", "Mg", "Mg", "Mg", "Te", "Ag", "Ag", "Ag", "Ag", "Mg", "Mg", "Mg", "Mg", "Ag", "Mg", "Ag", "Mg", "Ag", "Mg", "Ag", "Mg", "Ag", "Mg", "Ag", "Mg", "Ag", "Mg", "Ag", "Mg", "Ag"], "cartesian_positions_angstrom": [[-4.304, 8.522, -17.325], [-3.752, 5.616, -17.419], [-3.206, 2.88, -17.333], [-5.938, 3.458, -17.364], [-1.002, 5.11, -17.293], [-6.648, 6.229, -17.12], [1.698, 4.589, -17.048], [-0.359, 2.307, -16.68], [-4.787, 6.875, -15.114], [-2.462, 1.981, -14.872], [-4.548, 4.075, -14.69], [0.115, 4.03, -14.498], [0.057, 0.628, -14.322], [-2.232, 4.402, -12.893], [-6.641, 4.42, -12.758], [2.197, 4.528, -12.625], [-2.304, 6.632, -11.096], [-6.63, 6.621, -11.016], [-2.282, 2.344, -10.951], [0.021, 2.24, -9.317], [-0.074, 6.702, -9.3], [-4.446, 6.692, -9.265], [-4.476, 4.45, -7.829], [-0.001, 0.02, -7.841], [0.007, 4.467, -7.847], [-6.702, 4.468, -6.376], [2.234, 4.468, -6.376], [-2.234, 4.468, -6.376], [-2.234, 6.702, -4.653], [-6.702, 6.702, -4.653], [-2.234, 2.234, -4.653], [-4.468, 2.234, -2.929], [-4.468, 6.702, -2.929], [0.0, 2.234, -2.929], [-4.468, 4.468, -1.464], [0.0, 0.0, -1.464], [0.0, 4.468, -1.464], [-6.702, 4.468, 0.0], [2.234, 4.468, 0.0], [-2.234, 4.468, 0.0], [-2.234, 6.702, 1.724], [-6.702, 6.702, 1.724], [-2.234, 2.234, 1.724], [-4.468, 2.234, 3.447], [-4.468, 6.702, 3.447], [0.0, 2.234, 3.447], [-4.468, 4.468, 4.912], [0.0, 0.0, 4.912], [0.0, 4.468, 4.912], [-6.702, 4.468, 6.376], [2.234, 4.468, 6.376], [-2.234, 4.468, 6.376], [-2.234, 6.702, 8.08], [-6.716, 6.702, 8.102], [-2.195, 2.234, 8.097], [-4.455, 6.643, 9.796], [0.008, 6.692, 9.776], [0.008, 2.277, 9.855], [-4.451, 8.899, 11.171], [-4.378, 4.397, 11.269], [0.022, 4.554, 11.34], [2.329, 4.499, 12.702], [-6.703, 4.405, 12.699], [-2.242, 4.508, 12.833], [-1.577, 2.222, 14.472], [-2.647, 6.771, 14.678], [-4.973, 4.81, 15.019], [1.336, 3.593, 15.137], [0.117, 6.401, 15.253], [-7.834, 5.311, 15.157], [-0.369, 2.35, 17.073], [-3.707, 5.791, 17.242], [-6.094, 3.525, 17.337], [-4.376, 8.497, 17.346], [-0.951, 5.084, 17.593], [-3.097, 2.997, 17.596], [-6.512, 6.297, 17.446], [1.89, 4.609, 17.644], [-1.43, 1.306, 19.812], [-5.344, 7.372, 19.754], [-4.832, 4.593, 19.705], [0.261, 6.231, 19.929], [0.729, 3.447, 19.814], [-7.644, 5.151, 19.714], [-2.574, 6.814, 19.718], [-2.063, 4.07, 20.085], [-3.223, 2.93, 22.394], [1.892, 4.643, 22.162], [-6.532, 6.32, 22.059], [-5.974, 3.524, 22.097], [-0.932, 5.23, 22.387], [-0.432, 2.407, 22.208], [-4.287, 8.541, 22.048], [-3.739, 5.739, 22.044]]}}], "notes_on_the_results": {"notes": ["in cells 1, 2 and 3 the two interfaces together are rich in the semiconductor's anions, as the search could choose among a face's endings and add atoms; a real contact with fewer to draw on could have another barrier", "at electron barriers under 0.16 eV the Fermi level is inside r²SCAN's own conduction band, whose electrons may hold the barrier up", "the search could add or remove atoms at the chemical potentials given, as if from a reservoir, and the interface energy includes what that gained; had the two crystals been their only source, with pure elements left over or the alloy's proportions shifted, the same cells would give 0.57 J/m², or less if those elements reacted in turn", "along (001) this ordered alloy is a stack of pure planes, and the search tried only three of each face's four endings, so which parent compound's layer meets the contact, and a surplus of up to a plane, may come from that limit or from only a slight preference"]}, "run_times": ["structure search with the learned potential PET-MAD, 3 runs (70 to 168 atoms): 289 to 682 s each on 16 vCPUs (AMD EPYC).", "r²SCAN relaxation in our DFT code, 3 runs (70 to 168 atoms): 57 to 308 s each on 16 vCPUs (AMD EPYC).", "r²SCAN single point in our DFT code (168 atoms): 981 s on 60 vCPUs (AMD EPYC).", "r²SCAN single point in our DFT code, 2 runs (70 to 94 atoms): 85 to 251 s each on 16 vCPUs (Intel Xeon)."]}